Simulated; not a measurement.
{"formula": "YSc4Mg2", "space_group": "Cmmm", "property": "relaxed structure and formation energy", "method": {"name": "r²SCAN", "program": "dft", "known_error": "On alloys and other crystals with few anions or none in our tests, it missed measured formation enthalpies by 0.05 eV per atom and volumes by 1.5% on average. Its competing phases and elements may have used any of our builds. Put on one zero, their energies agreed within 0.13 meV per atom in nine of ten, but about one magnetic run in fifty ended in another state."}, "notes": ["A learned potential took the relaxation's first steps, and DFT finished it. No distortion of lower symmetry was looked for, except any that an order of spins or orbitals brings, so the crystal may be unstable against one.", "The hull is built from a list of measured and predicted phases of these elements, in the same method. Most of those were relaxed by a learned potential and then loosely by DFT, which in a few left the potential's cell as it was.", "In our tests the cohesive energies of 22 transition metals missed by 0.4 eV per atom on average, and a compound carries its elements' errors in proportion.", "The states at the Fermi level are averaged over about 0.1 eV.", "A label such as Sc1 counts that element's sites, in the structure's order.", "The formation energy is relative to hcp Y (ferromagnetic in r²SCAN, unlike the real metal; the moments lower that metal by about 40 meV per Y atom), hcp Sc (ferromagnetic in r²SCAN, unlike the real metal; the moments lower that metal by about 40 meV per Sc atom) and hcp Mg.", "Our list of phases has no other structure of this formula, so none was compared.", "r²SCAN can give a metal moments that are too large, or that the real one lacks, and can choose the wrong order."], "structure": {"cell": {"a": 4.94, "b": 22.299, "c": 3.268}, "sites": [["Y", "2a", 0, 0, 0], ["Sc", "4i", 0, 0.1507, 0], ["Sc", "4j", 0, 0.4249, 0.5], ["Mg", "4j", 0, 0.2861, 0.5]], "relaxed_in": "r²SCAN", "before_relaxation": {"source": "a calculated one from the Alexandria database", "space_group": "Cmmm", "cell": {"a": 4.862, "b": 22.438, "c": 3.243}, "sites": [["Y", "2a", 0, 0, 0], ["Sc", "4i", 0, 0.1502, 0], ["Sc", "4j", 0, 0.4242, 0.5], ["Mg", "4j", 0, 0.2863, 0.5]]}}, "values": {"formation_energy_eV_per_atom": 0.055, "energy_above_hull_meV_per_atom": 102, "cohesive_energy_eV_per_atom": 3.32, "band_gap_eV": 0.0, "states_at_fermi_level_per_eV_per_atom": 0.84, "unenhanced_sommerfeld_coefficient_mJ_per_K2_per_mol_of_atoms": 1.99, "density_g_per_cm3": 2.93, "volume_Å3_per_atom": 25.72, "magnetic_order": "antiferromagnetic", "kind_of_order_is_decided_in_this_method": true, "net_moment_μB_per_formula_unit": 0.0, "dimensions_of_bonding": 3, "is_polar": false, "nearest_neighbours_Å": {"Mg–Mg": 2.95, "Sc–Mg": 3.1, "Sc–Sc": 3.27, "Y–Y": 3.27}, "neighbours": {"Y": "2 Y at 3.27 Å and 10 Sc (2 at 3.36 and 8 at 3.40 Å) [cuboctahedron]", "Sc1": "6 Sc (2 at 3.27 and 4 at 3.41 Å), 6 Mg (4 at 3.28 and 2 at 3.43 Å) and 1 Y at 3.36 Å", "Sc2": "1 Mg at 3.10 Å, 7 Sc (2 at 3.27, 1 at 3.35 and 4 at 3.41 Å) and 4 Y at 3.40 Å [cuboctahedron]", "Mg": "4 Mg (2 at 2.95 and 2 at 3.27 Å) and 7 Sc (1 at 3.10, 4 at 3.28 and 2 at 3.43 Å)"}, "lowest_mixture_of_other_formulas": [{"formula": "Sc", "share_of_atoms": 0.571}, {"formula": "YMg2", "space_group": "P6_3/mmc", "share_of_atoms": 0.429, "formation_energy_eV_per_atom": -0.108, "structure_is_from": "the Materials Project"}], "energy_above_that_mixture_meV_per_atom": 102}, "run_times": {"relaxation_and_ground_state": ["The learned potential PET-MAD, first guess at the structure, which DFT may not use (7 atoms): 12 s on 4 vCPUs (Intel Xeon).", "r²SCAN single point, 14 runs (7 atoms): from 8 s (192 k-points, light settings) to 54 s (192 k-points, spin-polarised, light settings) on 4 vCPUs, summing to 6.7 min.", "r²SCAN single point, 22 runs (spin-polarised): from 9 s (14 atoms, 96 k-points, light settings) to 88 s (14 atoms, 144 k-points, light settings) on 16 vCPUs, summing to 8.1 min.", "r²SCAN relaxation, 2 runs (7 atoms, 216 k-points, spin-polarised, 5 steps): 18 to 20 s each on 16 vCPUs (AMD EPYC).", "r²SCAN single point with band energies (7 atoms, 520 k-points, bands at 231 k-points, spin-polarised): 28 s on 16 vCPUs (AMD EPYC).", "Together these used 2.9 vCPU-hours."]}}